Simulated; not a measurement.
{"formula": "Ba3Sn2Sb4", "space_group": "C2/m", "property": "Mössbauer parameters", "of": {"nucleus": "121Sb"}, "method": {"name": "r²SCAN+rVV10", "program": "dft", "known_error": "In our tests its isomer shifts missed 16 measured ones by 0.5 mm/s on average, and its quadrupole couplings missed 83 measured ones of various elements, three of them Sb's, by 10% in the median."}, "notes": ["The parameters are for atoms at rest. Velocities are for the γ ray of 37.13 keV. The coupling is eQVzz, for the ground level's tabulated quadrupole moment Q of −543 mb (Stone, IAEA, INDC(NDS)-0833, 2021). A site's number counts its element's sites in the structure's order.", "The isomer shift is against InSb, from the density at the nucleus by a straight line that is fitted to the measured shifts of 16 sites. In our tests that line put InSb itself at +0.47 mm/s, and not at zero. How well it ranks similar crystals hasn't been tested.", "Spin–orbit coupling is left out, which can move the gradients at and beside Sn and Sb. In our tests it moved some heavy elements' by next to nothing, and Bi's in Bi₂Se₃ by over half."], "caution": "The crystal's structure or ground state is in some doubt; see the notes after the results.", "values": {"sites": {"Sb1": {"isomer_shift_mm_per_s": -0.05, "quadrupole_coupling_mm_per_s": 3.85, "Vzz_1e21_V_per_m2": -8.78, "asymmetry": 0.78, "Vzz_axis": "at 67° to its shortest bond (to Sn)"}, "Sb2": {"isomer_shift_mm_per_s": -0.34, "quadrupole_coupling_mm_per_s": -16.41, "Vzz_1e21_V_per_m2": 37.4, "asymmetry": 0.4, "Vzz_axis": "at 12° to its shortest bond (to Sb)"}}, "mean_isomer_shift_mm_per_s": -0.2}, "structure": {"cell": {"a": 16.934, "b": 4.951, "c": 8.103, "beta": 103.8}, "sites": [["Ba", "2a", 0, 0, 0], ["Ba", "4i", 0.1329, 0, 0.5608], ["Sn", "4i", 0.3389, 0, 0.9934], ["Sb", "4i", 0.2239, 0, 0.2102], ["Sb", "4i", 0.4955, 0, 0.3175]], "relaxed_in": "r²SCAN+rVV10", "starting_structure": "a calculated one from the Alexandria database"}, "ground_state": {"method": "r²SCAN+rVV10", "program": "dft", "energy_above_hull_meV_per_atom": 41, "magnetic_order": "none"}, "notes_on_the_results": {"notes": ["By Löwdin's projections, Sb1's valence shell holds 1.59 s and 3.63 p electrons, of which the p orbital along the axis of Vzz holds 1.27 electrons, and the two across it 1.18 each on average; Sb2's valence shell holds 1.61 s and 3.65 p electrons, of which the p orbital along the axis of Vzz holds 0.93 electrons, and the two across it 1.36 each on average. These counts move charge from anions to cations, so they compare only between sites with like neighbours, and to about 0.03 electron. In our tests such counts followed large changes of a gradient, but not always those of about 10%. In a few test crystals an s electron was worth about −19 mm/s of shift, and a p electron +1.", "The remaining notes are on the crystal's structure and ground state.", "Another structure of this formula, one built by analogy with a form of Ba₃Si₂As₄, in space group C2/c, lies 36 meV per atom below the crystal."]}, "run_times": {"this_property": ["r²SCAN+rVV10 single point with electric field gradients, 2 runs (9 atoms): 21 s (640 k-points) and 28 s (1,250 k-points) on 16 vCPUs (AMD EPYC).", "r²SCAN+rVV10 single point (9 atoms, 270 k-points): 19 s on 16 vCPUs (AMD EPYC).", "Together these used 18 vCPU-minutes."]}}